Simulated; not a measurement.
{"formula": "Mg5CuGa4", "space_group": "P4/mmm", "property": "plasma frequency and Fermi velocity", "method": {"name": "r²SCAN", "program": "The DFT code and BoltzTraP2 26.3.1", "known_error": "In our tests on 28 metals, its plasma frequencies missed the measured ones by 13% in the median and were mostly too high, most of all in the magnets Fe and FeSn, at 1.7 and 2.6 times the measured."}, "notes": ["BoltzTraP2 interpolated the bands from 1848 irreducible k-points. The sums over the Fermi surface are at 300 K, without spin–orbit coupling. The plasma frequency is Drude's, unscreened. All electrons are taken to have one mean free path λ, which isn't calculated. Correlations that make electrons heavier are left out."], "caution": "The crystal's structure or ground state is in some doubt; see the notes after the results.", "structure": {"cell": {"a": 3.134, "c": 18.204}, "sites": [["Mg", "1a", 0, 0, 0], ["Mg", "2g", 0, 0, 0.2099], ["Mg", "2g", 0, 0, 0.4149], ["Cu", "1d", 0.5, 0.5, 0.5], ["Ga", "2h", 0.5, 0.5, 0.105], ["Ga", "2h", 0.5, 0.5, 0.3129]], "relaxed_in": "r²SCAN", "starting_structure": "a calculated one from the Alexandria database"}, "values": {"plasma_frequency_eV": 8.3, "rms_fermi_velocity_1e5_m_per_s": 11.8, "resistivity_times_mean_free_path_1e-16_ohm_m2": 9.06, "lowest_plasma_frequency_eV": 7.78, "highest_plasma_frequency_eV": 8.54, "resistivity_times_mean_free_path_along_best_axis_1e-16_ohm_m2": 8.83, "resistivity_times_mean_free_path_along_worst_axis_1e-16_ohm_m2": 9.56}, "ground_state": {"method": "r²SCAN", "program": "dft", "energy_above_hull_meV_per_atom": 75, "magnetic_order": "none"}, "notes_on_the_results": {"notes": ["The plasma frequency is 8.54 eV in the ab plane and 7.78 along c, with a root mean square of 8.30. On their own k-mesh, these sums have 0.34 states per eV and atom at the Fermi level.", "The resistivity times λ is 8.83 × 10⁻¹⁶ Ω m² in the ab plane and 9.56 along c, with a harmonic mean of 9.06.", "The remaining notes are on the crystal's structure and ground state.", "The crystal's relaxation moved far from the starting structure."]}, "run_times": {"this_property": ["r²SCAN single point with band energies (10 atoms, 324 k-points, bands at 63 k-points): 22 s on 4 vCPUs (Intel Xeon).", "r²SCAN single point with band energies, 8 runs (10 atoms, 324 k-points): from 6 s (bands at 312 k-points) to 39 s (bands at 1,848 k-points) on 16 vCPUs, summing to 2.0 min.", "BoltzTraP2, band interpolation and Boltzmann transport, 5 runs (10 atoms): from 13 s (9 bands, 135 irreducible k-points) to 43 s (9 bands, 1,848 irreducible k-points) on 4 vCPUs (AMD EPYC), summing to 1.8 min.", "Together these used 41 vCPU-minutes."]}}